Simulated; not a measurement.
{"formula": "Sc3SnC", "space_group": "Pm-3m", "property": "surface energy and work function", "of": {"face": "(1 1 1)", "termination": "half a plane of C, with Sc3Sn at 1.31 Å beneath it as cut"}, "method": {"name": "r²SCAN on a slab", "program": "dft", "known_error": "In our r²SCAN tests, work functions were 0.2 eV too low on average and up to 0.7 (37 faces of 16 crystals), and five elements' mean surface energies within 21% of measurement; compounds' are untested."}, "notes": ["The surface stress is rough: in our test on one face of a metal, it went from 0.8 to 1.9 N/m with the mesh and the thickness.", "The cut leaves half of one plane on each side, and a face that ends in a whole plane can have very different values.", "The cut breaks 16.9 Sc–Sc (3.20 Å), 16.9 Sc–Sn (3.20 Å) and 8.5 Sc–C (2.26 Å) bonds per nm², for the two new faces together.", "The slab is bare and stoichiometric. A learned potential (PET-OMat) chose its cut and starting positions, from which r²SCAN relaxed it. A reconstruction may have been missed, and no other thickness was tried.", "The values leave out spin–orbit coupling."], "structure": {"cell": {"a": 4.523}, "sites": [["Sc", "3c", 0, 0.5, 0.5], ["Sn", "1a", 0, 0, 0], ["C", "1b", 0.5, 0.5, 0.5]], "relaxed_in": "r²SCAN", "starting_structure": "a calculated one from the Materials Project", "slab": {"atoms": 60, "thickness_A": 15.7, "surface_cell": {"a": 6.4, "b": 11.08, "gamma": 90.0}}}, "values": {"surface_energy_J_per_m2": 1.95, "work_function_eV": 4.14, "tensile_surface_stress_averaged_over_directions_N_per_m": 0.6, "outer_atoms_move_out_from_slab_middle_A": {"C": -0.31}}, "ground_state": {"method": "r²SCAN", "program": "dft", "energy_above_hull_meV_per_atom": 0, "magnetic_order": "none"}, "notes_on_the_results": {"notes": ["Another cut of this face gives 1.97 J/m², as the mean of its two sides."]}, "run_times": {"this_property": ["The learned potential PET-OMat, first guess at the structure, which DFT may not use (5 atoms): 9 s on 4 vCPUs (AMD EPYC).", "The learned potential PET-OMat, screening and relaxations of candidate slabs, 3 runs (at most 112 atoms): from 26 s (1 face) to 79 s (7 faces) on 16 vCPUs (AMD EPYC), summing to 2.3 min.", "r²SCAN relaxation in a fixed cell, 5 runs (cell with vacuum): from 13 s (15 atoms, 64 k-points, 4 steps) to 1.8 min (60 atoms, 24 k-points, 6 steps) on 16 vCPUs (AMD EPYC), summing to 4.6 min.", "r²SCAN single point, 4 runs: from 15 s (5 atoms, 2,160 k-points) to 36 s (15 atoms, 144 k-points, cell with vacuum) on 4 vCPUs (AMD EPYC), summing to 1.9 min.", "r²SCAN single point, 5 runs: from 35 s (10 atoms, 1,125 k-points) to 91 s (60 atoms, 45 k-points, cell with vacuum) on 16 vCPUs (AMD EPYC), summing to 4.3 min.", "Together these used 3.1 vCPU-hours.", "These runs were for 5 cuts of its faces together."]}}